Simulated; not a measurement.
{"formula": "MnCo4Al5", "space_group": "P4/mmm", "property": "surface energy and work function", "of": {"face": "(1 0 1)", "termination": "CoAl, with CoAl at 0.54 Å and MnAl at 1.10 Å beneath it as cut"}, "method": {"name": "r²SCAN on a slab", "program": "dft", "known_error": "In our r²SCAN tests on four faces of Fe and Ni, work functions were 0.25 to 1.0 eV too low, and Fe's mean surface energy matched measurement; other magnets' are untested."}, "notes": ["The slab was started in the crystal's magnetic order, and no other was tried at the face.", "The surface stress is rough: in our test on one face of a metal, it went from 0.8 to 1.9 N/m with the mesh and the thickness.", "The moments are sizes, for each element's outermost atoms, however deep those lie. Each is within a sphere whose radius is about 0.4 of its atom's shortest bond, so a change in that bond at the face changes the value by that alone.", "The cut breaks 38.1 Co–Al (2.43 to 2.46 Å), 11.9 Al–Al (2.85 Å), 11.9 Co–Co (2.80 to 2.85 Å), 9.5 Mn–Al (2.60 Å) and 2.4 Mn–Mn (2.85 Å) bonds per nm², for the two new faces together.", "The slab is bare and stoichiometric. A learned potential (PET-OMat) chose its cut and starting positions, from which r²SCAN relaxed it. A reconstruction may have been missed, and no other thickness was tried.", "The remaining notes are on the crystal's structure and ground state.", "r²SCAN puts the magnetic metals Cr, Fe and Co too low in energy beside many of their compounds, so one that has been made can seem unstable, most of all where that element is among its competing phases.", "r²SCAN can give a metal moments that are too large, or that the real one lacks, and can choose the wrong order."], "caution": "Some of these results are doubtful; see the notes after them.", "values": {"surface_energy_J_per_m2": 2.57, "work_function_eV": 4.07, "tensile_surface_stress_averaged_over_directions_N_per_m": 1.7, "outer_atoms_move_out_from_slab_middle_A": {"Al": 0.06, "Co": 0.02}, "moment_within_spheres_of_topmost_atoms_μB": {"Co": 1.63, "Mn": 3.58}, "their_moment_within_spheres_in_the_crystal_μB": {"Co": 0.51, "Mn": 2.74}}, "structure": {"cell": {"a": 2.855, "c": 14.416}, "sites": [["Mn", "1a", 0, 0, 0], ["Co", "2g", 0, 0, 0.2081], ["Co", "2g", 0, 0, 0.403], ["Al", "1d", 0.5, 0.5, 0.5], ["Al", "2h", 0.5, 0.5, 0.1136], ["Al", "2h", 0.5, 0.5, 0.306]], "relaxed_in": "r²SCAN", "starting_structure": "a calculated one from the Alexandria database", "slab": {"atoms": 80, "thickness_A": 11.2, "surface_cell": {"a": 2.85, "b": 29.39, "gamma": 90.0}}}, "ground_state": {"method": "r²SCAN", "program": "dft", "energy_above_hull_meV_per_atom": 10, "magnetic_order": "antiferromagnetic"}, "notes_on_the_results": {"notes": ["The final run leaves forces of up to 0.70 eV/Å, so the slab isn't fully relaxed.", "The final run lies 0.02 J/m² below the end of the relaxation, so it may be in another state of its spins or orbitals, in which the atoms weren't relaxed."]}, "run_times": {"this_property": ["The learned potential PET-OMat, first guess at the structure, which DFT may not use (20 atoms): 9 s on 4 vCPUs (AMD EPYC).", "The learned potential PET-OMat, screening and relaxations of candidate slabs, 5 runs: from 33 s (at most 96 atoms, 1 face) to 2.5 min (at most 142 atoms, 6 faces) on 16 vCPUs, summing to 5.7 min.", "r²SCAN relaxation in a fixed cell, 3 runs (spin-polarised, cell with vacuum): from 54 s (20 atoms, 169 k-points, 4 steps) to 5.4 min (80 atoms, 26 k-points, 6 steps) on 16 vCPUs (Intel Xeon), summing to 11 min.", "r²SCAN single point, 6 runs (spin-polarised): from 40 s (20 atoms, 1,083 k-points) to 11 min (80 atoms, 38 k-points, cell with vacuum) on 16 vCPUs (Intel Xeon), summing to 22 min.", "Together these used 10 vCPU-hours.", "These runs were for 3 cuts of its faces together."]}}